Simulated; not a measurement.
{"series": "Quadrupole couplings: pairs of H in oxygen vacancies in amorphous In–Ga oxide (In:Ga = 1:2)", "what_changes": "the site", "about": "These values are gathered from the members' own records, and the series may have further members that aren't given here. A pair of members is compared in the methods that have both. The methods disagree on it if two put it in opposite orders, each by more than any stated margin, and it's otherwise too close to tell if one is within that margin. Signs are counted likewise. A percentage is null where the mean size is within the margin. Agreement between methods doesn't show that they're right.", "quantities": [{"quantity": "the size of ⁷¹Ga's C_Q at the nearest metal to an H on metal at charge 0, in MHz", "methods_and_checks": ["Plane-wave PAW DFT in VASP 6.6.1, with the potentials In_d, Ga_d_GW, Zn, O and H, at 450 eV, in a periodic amorphous cell of about 72 metal atoms, made self-consistent at the one k-point (¼, ¼, ¼). Each run begins with a rough one in PBEsol, which in a charged cell gives a BRMIX warning, as it starts from neutral atoms. Every run is a single point at a structure that r²SCAN relaxed in our DFT code, in a cell that a learned potential had quenched. A defect's structure is a minimum from a search about one site. It needn't be the lowest there, nor its charge the stable one. The cell has one defect for about 100 O, and a uniform background cancels any charge. Its O are matched to the perfect film's by the least movement, which also names any vacant site, and a distance from the defect is from the nearest of that site and its H. r²SCAN and LAK are meta-GGAs, and HSE06 is a screened hybrid. A quadrupole coupling, as NMR sees it, is C_Q = eQV_zz/h, where V_zz is the largest principal value in size of the electric field gradient at the nucleus, with the atoms at rest and no spin. η is that tensor's asymmetry, from 0 to 1, and near 1 the sign of C_Q means little. Q is 2.85783 for ²H, −25.58 for ¹⁷O, 772 for ¹¹⁵In, 107 for ⁷¹Ga and 122 for ⁶⁷Zn, in mb (Pyykkö, Mol. Phys. 116, 1328, 2018), the last good to 8%. The cores are frozen, so their polarisation is left out. The atoms described are any H, any hydroxyl's O, the nearest metal to any H on metal and, where electrons are trapped, the nearby metal or pair of metals whose spheres gain most s electrons in r²SCAN. Beside an H, those must also match the metals that hold the electrons in our DFT code. If that leaves no O or no metal, the most changed one is added, which is that within 4 Å whose 1s level the defect moves most, up or down. In, Ga and Zn count as bonded to O within 2.65, 2.35 and 2.5 Å, and to H within 2.45, 2.2 and 2.25, and H to O within 1.3. Against PySCF's r²SCAN with all electrons in 11 small molecules, the gradients at In, Ga and Zn were on average 10 to 12% too small with the usual potentials, and 2 to 4% with semicore ones, which free the next s and p shells. With either they were about 4% too small at O, and 3% too large at H. In four cells of amorphous InGaZnO₄, semicore potentials raised In's by 10%, Ga's by 9% and Zn's by 4%. No value here is corrected for that. In five defects' cells with the usual potentials, a cutoff of 600 eV or four k-points moved an element's in r²SCAN by under 1% on average. No larger cell was tried, and no second code has repeated a film. Against seven measured couplings of Zn, Ga and O in crystalline oxides and hydroxides, r²SCAN's median miss was 20%, which misses our bar of 15%, LAK's 20% and HSE06's 18%. r²SCAN's were 20 to 26% too small at three Ga, 43% at the one Zn, and up to 17% too large at three O. With semicore potentials, which we tried afterwards, its median miss was 18%. We found none at In or H, or in a film."], "members": [{"member": "cell 1, site 165, Ga 36 (3 O and 1 H)", "note": "Its form leaves a lasting rearrangement of the film.", "r²SCAN": 33.4, "LAK": 33.3, "HSE06": 34.2}, {"member": "cell 2, site 166, Ga 43 (3 O and 1 H)", "r²SCAN": 16.3, "LAK": 16.1, "HSE06": 16.5}, {"member": "cell 2, site 166, Ga 51 (4 O and 1 H)", "r²SCAN": 23.6, "LAK": 23.7, "HSE06": 24.4}, {"member": "cell 3, site 164, Ga 49 (4 O and 1 H)", "r²SCAN": 25.2, "LAK": 25.4, "HSE06": 25.9}, {"member": "cell 3, site 164, Ga 69 (4 O and 1 H)", "r²SCAN": 20.9, "LAK": 21.1, "HSE06": 21.5}, {"member": "cell 4, site 120, Ga 32 (3 O and 1 H)", "note": "Its form leaves a lasting rearrangement of the film.", "r²SCAN": 37.9, "LAK": 38.1, "HSE06": 38.8}, {"member": "cell 4, site 120, Ga 51 (4 O and 1 H)", "note": "Its form leaves a lasting rearrangement of the film.", "r²SCAN": 18.5, "LAK": 18.6, "HSE06": 18.9}, {"member": "cell 5, site 73, Ga 40 (3 O and 1 H)", "r²SCAN": 22.7, "LAK": 22.7, "HSE06": 23.2}, {"member": "cell 5, site 73, Ga 55 (4 O and 1 H)", "r²SCAN": 29.6, "LAK": 30.1, "HSE06": 30.5}, {"member": "cell 6, site 92, Ga 32 (3 O and 1 H)", "note": "Its form leaves a lasting rearrangement of the film.", "r²SCAN": 33.3, "LAK": 33.2, "HSE06": 33.9}, {"member": "cell 6, site 92, Ga 36 (3 O and 1 H)", "note": "Its form leaves a lasting rearrangement of the film.", "r²SCAN": 37.6, "LAK": 38.0, "HSE06": 38.8}, {"member": "cell 7, site 105, Ga 57 (4 O and 1 H)", "r²SCAN": 23.4, "LAK": 23.6, "HSE06": 24.2}, {"member": "cell 7, site 105, Ga 68 (4 O and 1 H)", "r²SCAN": 42.5, "LAK": 42.8, "HSE06": 44.0}, {"member": "cell 8, site 95, Ga 37 (4 O and 1 H)", "r²SCAN": 25.4, "LAK": 25.6, "HSE06": 26.1}, {"member": "cell 8, site 95, Ga 41 (4 O and 1 H)", "r²SCAN": 42.9, "LAK": 43.0, "HSE06": 44.0}], "agreement": {"margin": 0.2, "all methods": {"on_each_member's_sign": {"agree": 15, "disagree": 0}, "on_each_pair's_order": {"agree": 100, "disagree": 0, "too_close_to_tell": 5}}, "LAK against r²SCAN": {"on_each_member's_sign": {"agree": 15, "disagree": 0}, "on_each_pair's_order": {"agree": 100, "disagree": 0, "too_close_to_tell": 5}, "mean_difference": 0.14, "mean_absolute_difference_as_percent_of_the_mean_size": 0.7, "mean_absolute_difference_in_changes_between_members_as_percent_of_their_mean_size": 2.1}, "HSE06 against r²SCAN": {"on_each_member's_sign": {"agree": 15, "disagree": 0}, "on_each_pair's_order": {"agree": 100, "disagree": 0, "too_close_to_tell": 5}, "mean_difference": 0.78, "mean_absolute_difference_as_percent_of_the_mean_size": 2.7, "mean_absolute_difference_in_changes_between_members_as_percent_of_their_mean_size": 3.7}}}, {"quantity": "the size of ⁷¹Ga's C_Q at the nearest metal to an H on metal at charge +2, in MHz", "methods_and_checks": ["Plane-wave PAW DFT in VASP 6.6.1, with the potentials In_d, Ga_d_GW, Zn, O and H, at 450 eV, in a periodic amorphous cell of about 72 metal atoms, made self-consistent at the one k-point (¼, ¼, ¼). Each run begins with a rough one in PBEsol, which in a charged cell gives a BRMIX warning, as it starts from neutral atoms. Every run is a single point at a structure that r²SCAN relaxed in our DFT code, in a cell that a learned potential had quenched. A defect's structure is a minimum from a search about one site. It needn't be the lowest there, nor its charge the stable one. The cell has one defect for about 100 O, and a uniform background cancels any charge. Its O are matched to the perfect film's by the least movement, which also names any vacant site, and a distance from the defect is from the nearest of that site and its H. r²SCAN and LAK are meta-GGAs, and HSE06 is a screened hybrid. A quadrupole coupling, as NMR sees it, is C_Q = eQV_zz/h, where V_zz is the largest principal value in size of the electric field gradient at the nucleus, with the atoms at rest and no spin. η is that tensor's asymmetry, from 0 to 1, and near 1 the sign of C_Q means little. Q is 2.85783 for ²H, −25.58 for ¹⁷O, 772 for ¹¹⁵In, 107 for ⁷¹Ga and 122 for ⁶⁷Zn, in mb (Pyykkö, Mol. Phys. 116, 1328, 2018), the last good to 8%. The cores are frozen, so their polarisation is left out. The atoms described are any H, any hydroxyl's O, the nearest metal to any H on metal and, where electrons are trapped, the nearby metal or pair of metals whose spheres gain most s electrons in r²SCAN. Beside an H, those must also match the metals that hold the electrons in our DFT code. If that leaves no O or no metal, the most changed one is added, which is that within 4 Å whose 1s level the defect moves most, up or down. In, Ga and Zn count as bonded to O within 2.65, 2.35 and 2.5 Å, and to H within 2.45, 2.2 and 2.25, and H to O within 1.3. Against PySCF's r²SCAN with all electrons in 11 small molecules, the gradients at In, Ga and Zn were on average 10 to 12% too small with the usual potentials, and 2 to 4% with semicore ones, which free the next s and p shells. With either they were about 4% too small at O, and 3% too large at H. In four cells of amorphous InGaZnO₄, semicore potentials raised In's by 10%, Ga's by 9% and Zn's by 4%. No value here is corrected for that. In five defects' cells with the usual potentials, a cutoff of 600 eV or four k-points moved an element's in r²SCAN by under 1% on average. No larger cell was tried, and no second code has repeated a film. Against seven measured couplings of Zn, Ga and O in crystalline oxides and hydroxides, r²SCAN's median miss was 20%, which misses our bar of 15%, LAK's 20% and HSE06's 18%. r²SCAN's were 20 to 26% too small at three Ga, 43% at the one Zn, and up to 17% too large at three O. With semicore potentials, which we tried afterwards, its median miss was 18%. We found none at In or H, or in a film."], "members": [{"member": "cell 1, site 165, Ga 36 (3 O and 1 H)", "note": "Its form relaxes to another structure in HSE06.", "r²SCAN": 19.6, "LAK": 19.6, "HSE06": 20.1}, {"member": "cell 2, site 166, Ga 51 (4 O and 1 H)", "r²SCAN": 26.0, "LAK": 26.0, "HSE06": 27.0}, {"member": "cell 3, site 164, Ga 49 (4 O and 1 H)", "r²SCAN": 21.4, "LAK": 21.7, "HSE06": 22.2}, {"member": "cell 4, site 120, Ga 37 (3 O and 1 H)", "r²SCAN": 12.5, "LAK": 12.5, "HSE06": 13.2}, {"member": "cell 5, site 73, Ga 40 (3 O and 1 H)", "note": "Its form leaves a lasting rearrangement of the film.", "r²SCAN": 34.8, "LAK": 35.0, "HSE06": 35.6}, {"member": "cell 6, site 92, Ga 36 (3 O and 1 H)", "r²SCAN": 23.3, "LAK": 23.4, "HSE06": 24.4}, {"member": "cell 7, site 105, Ga 68 (4 O and 1 H)", "r²SCAN": 28.0, "LAK": 28.1, "HSE06": 28.6}, {"member": "cell 8, site 95, Ga 41 (4 O and 1 H)", "r²SCAN": 37.4, "LAK": 37.5, "HSE06": 38.4}], "agreement": {"margin": 0.2, "all methods": {"on_each_member's_sign": {"agree": 8, "disagree": 0}, "on_each_pair's_order": {"agree": 28, "disagree": 0}}, "LAK against r²SCAN": {"on_each_member's_sign": {"agree": 8, "disagree": 0}, "on_each_pair's_order": {"agree": 28, "disagree": 0}, "mean_difference": 0.1, "mean_absolute_difference_as_percent_of_the_mean_size": 0.4, "mean_absolute_difference_in_changes_between_members_as_percent_of_their_mean_size": 1.2}, "HSE06 against r²SCAN": {"on_each_member's_sign": {"agree": 8, "disagree": 0}, "on_each_pair's_order": {"agree": 28, "disagree": 0}, "mean_difference": 0.813, "mean_absolute_difference_as_percent_of_the_mean_size": 3.2, "mean_absolute_difference_in_changes_between_members_as_percent_of_their_mean_size": 2.6}}}, {"quantity": "the size of ²H's C_Q at an H on metal at charge 0, in MHz", "methods_and_checks": ["Plane-wave PAW DFT in VASP 6.6.1, with the potentials In_d, Ga_d_GW, Zn, O and H, at 450 eV, in a periodic amorphous cell of about 72 metal atoms, made self-consistent at the one k-point (¼, ¼, ¼). Each run begins with a rough one in PBEsol, which in a charged cell gives a BRMIX warning, as it starts from neutral atoms. Every run is a single point at a structure that r²SCAN relaxed in our DFT code, in a cell that a learned potential had quenched. A defect's structure is a minimum from a search about one site. It needn't be the lowest there, nor its charge the stable one. The cell has one defect for about 100 O, and a uniform background cancels any charge. Its O are matched to the perfect film's by the least movement, which also names any vacant site, and a distance from the defect is from the nearest of that site and its H. r²SCAN and LAK are meta-GGAs, and HSE06 is a screened hybrid. A quadrupole coupling, as NMR sees it, is C_Q = eQV_zz/h, where V_zz is the largest principal value in size of the electric field gradient at the nucleus, with the atoms at rest and no spin. η is that tensor's asymmetry, from 0 to 1, and near 1 the sign of C_Q means little. Q is 2.85783 for ²H, −25.58 for ¹⁷O, 772 for ¹¹⁵In, 107 for ⁷¹Ga and 122 for ⁶⁷Zn, in mb (Pyykkö, Mol. Phys. 116, 1328, 2018), the last good to 8%. The cores are frozen, so their polarisation is left out. The atoms described are any H, any hydroxyl's O, the nearest metal to any H on metal and, where electrons are trapped, the nearby metal or pair of metals whose spheres gain most s electrons in r²SCAN. Beside an H, those must also match the metals that hold the electrons in our DFT code. If that leaves no O or no metal, the most changed one is added, which is that within 4 Å whose 1s level the defect moves most, up or down. In, Ga and Zn count as bonded to O within 2.65, 2.35 and 2.5 Å, and to H within 2.45, 2.2 and 2.25, and H to O within 1.3. Against PySCF's r²SCAN with all electrons in 11 small molecules, the gradients at In, Ga and Zn were on average 10 to 12% too small with the usual potentials, and 2 to 4% with semicore ones, which free the next s and p shells. With either they were about 4% too small at O, and 3% too large at H. In four cells of amorphous InGaZnO₄, semicore potentials raised In's by 10%, Ga's by 9% and Zn's by 4%. No value here is corrected for that. In five defects' cells with the usual potentials, a cutoff of 600 eV or four k-points moved an element's in r²SCAN by under 1% on average. No larger cell was tried, and no second code has repeated a film. Against seven measured couplings of Zn, Ga and O in crystalline oxides and hydroxides, r²SCAN's median miss was 20%, which misses our bar of 15%, LAK's 20% and HSE06's 18%. r²SCAN's were 20 to 26% too small at three Ga, 43% at the one Zn, and up to 17% too large at three O. With semicore potentials, which we tried afterwards, its median miss was 18%. We found none at In or H, or in a film."], "members": [{"member": "cell 1, site 165, H 179 (Ga)", "note": "Its form leaves a lasting rearrangement of the film.", "r²SCAN": 0.079, "LAK": 0.082, "HSE06": 0.079}, {"member": "cell 1, site 165, H 180 (In2)", "note": "Its form leaves a lasting rearrangement of the film.", "r²SCAN": 0.028, "LAK": 0.029, "HSE06": 0.029}, {"member": "cell 2, site 166, H 179 (Ga2)", "r²SCAN": 0.097, "LAK": 0.101, "HSE06": 0.099}, {"member": "cell 2, site 166, H 180 (Ga2)", "r²SCAN": 0.074, "LAK": 0.076, "HSE06": 0.077}, {"member": "cell 3, site 164, H 179 (InGa)", "r²SCAN": 0.071, "LAK": 0.073, "HSE06": 0.073}, {"member": "cell 3, site 164, H 180 (Ga)", "r²SCAN": 0.072, "LAK": 0.075, "HSE06": 0.073}, {"member": "cell 4, site 120, H 179 (Ga)", "note": "Its form leaves a lasting rearrangement of the film.", "r²SCAN": 0.079, "LAK": 0.083, "HSE06": 0.08}, {"member": "cell 4, site 120, H 180 (Ga2)", "note": "Its form leaves a lasting rearrangement of the film.", "r²SCAN": 0.079, "LAK": 0.083, "HSE06": 0.082}, {"member": "cell 5, site 73, H 179 (Ga2)", "r²SCAN": 0.088, "LAK": 0.091, "HSE06": 0.089}, {"member": "cell 5, site 73, H 180 (InGa)", "r²SCAN": 0.084, "LAK": 0.087, "HSE06": 0.084}, {"member": "cell 6, site 92, H 179 (Ga)", "note": "Its form leaves a lasting rearrangement of the film.", "r²SCAN": 0.082, "LAK": 0.085, "HSE06": 0.083}, {"member": "cell 6, site 92, H 180 (Ga)", "note": "Its form leaves a lasting rearrangement of the film.", "r²SCAN": 0.085, "LAK": 0.089, "HSE06": 0.086}, {"member": "cell 7, site 105, H 179 (Ga)", "r²SCAN": 0.078, "LAK": 0.081, "HSE06": 0.078}, {"member": "cell 7, site 105, H 180 (Ga)", "r²SCAN": 0.062, "LAK": 0.065, "HSE06": 0.063}, {"member": "cell 8, site 95, H 179 (Ga)", "r²SCAN": 0.08, "LAK": 0.083, "HSE06": 0.08}, {"member": "cell 8, site 95, H 180 (Ga)", "r²SCAN": 0.079, "LAK": 0.083, "HSE06": 0.081}], "agreement": {"margin": 0.002, "all methods": {"on_each_member's_sign": {"agree": 16, "disagree": 0}, "on_each_pair's_order": {"agree": 93, "disagree": 0, "too_close_to_tell": 27}}, "LAK against r²SCAN": {"on_each_member's_sign": {"agree": 16, "disagree": 0}, "on_each_pair's_order": {"agree": 96, "disagree": 0, "too_close_to_tell": 24}, "mean_difference": 0.00306, "mean_absolute_difference_as_percent_of_the_mean_size": 4.0, "mean_absolute_difference_in_changes_between_members_as_percent_of_their_mean_size": 6.4}, "HSE06 against r²SCAN": {"on_each_member's_sign": {"agree": 16, "disagree": 0}, "on_each_pair's_order": {"agree": 95, "disagree": 0, "too_close_to_tell": 25}, "mean_difference": 0.00119, "mean_absolute_difference_as_percent_of_the_mean_size": 1.6, "mean_absolute_difference_in_changes_between_members_as_percent_of_their_mean_size": 7.7}}}, {"quantity": "the size of ²H's C_Q at an H on metal at charge +2, in MHz", "methods_and_checks": ["Plane-wave PAW DFT in VASP 6.6.1, with the potentials In_d, Ga_d_GW, Zn, O and H, at 450 eV, in a periodic amorphous cell of about 72 metal atoms, made self-consistent at the one k-point (¼, ¼, ¼). Each run begins with a rough one in PBEsol, which in a charged cell gives a BRMIX warning, as it starts from neutral atoms. Every run is a single point at a structure that r²SCAN relaxed in our DFT code, in a cell that a learned potential had quenched. A defect's structure is a minimum from a search about one site. It needn't be the lowest there, nor its charge the stable one. The cell has one defect for about 100 O, and a uniform background cancels any charge. Its O are matched to the perfect film's by the least movement, which also names any vacant site, and a distance from the defect is from the nearest of that site and its H. r²SCAN and LAK are meta-GGAs, and HSE06 is a screened hybrid. A quadrupole coupling, as NMR sees it, is C_Q = eQV_zz/h, where V_zz is the largest principal value in size of the electric field gradient at the nucleus, with the atoms at rest and no spin. η is that tensor's asymmetry, from 0 to 1, and near 1 the sign of C_Q means little. Q is 2.85783 for ²H, −25.58 for ¹⁷O, 772 for ¹¹⁵In, 107 for ⁷¹Ga and 122 for ⁶⁷Zn, in mb (Pyykkö, Mol. Phys. 116, 1328, 2018), the last good to 8%. The cores are frozen, so their polarisation is left out. The atoms described are any H, any hydroxyl's O, the nearest metal to any H on metal and, where electrons are trapped, the nearby metal or pair of metals whose spheres gain most s electrons in r²SCAN. Beside an H, those must also match the metals that hold the electrons in our DFT code. If that leaves no O or no metal, the most changed one is added, which is that within 4 Å whose 1s level the defect moves most, up or down. In, Ga and Zn count as bonded to O within 2.65, 2.35 and 2.5 Å, and to H within 2.45, 2.2 and 2.25, and H to O within 1.3. Against PySCF's r²SCAN with all electrons in 11 small molecules, the gradients at In, Ga and Zn were on average 10 to 12% too small with the usual potentials, and 2 to 4% with semicore ones, which free the next s and p shells. With either they were about 4% too small at O, and 3% too large at H. In four cells of amorphous InGaZnO₄, semicore potentials raised In's by 10%, Ga's by 9% and Zn's by 4%. No value here is corrected for that. In five defects' cells with the usual potentials, a cutoff of 600 eV or four k-points moved an element's in r²SCAN by under 1% on average. No larger cell was tried, and no second code has repeated a film. Against seven measured couplings of Zn, Ga and O in crystalline oxides and hydroxides, r²SCAN's median miss was 20%, which misses our bar of 15%, LAK's 20% and HSE06's 18%. r²SCAN's were 20 to 26% too small at three Ga, 43% at the one Zn, and up to 17% too large at three O. With semicore potentials, which we tried afterwards, its median miss was 18%. We found none at In or H, or in a film."], "members": [{"member": "cell 1, site 165, H 179 (InGa)", "note": "Its form relaxes to another structure in HSE06.", "r²SCAN": 0.071, "LAK": 0.074, "HSE06": 0.072}, {"member": "cell 2, site 166, H 179 (Ga2)", "r²SCAN": 0.038, "LAK": 0.039, "HSE06": 0.04}, {"member": "cell 3, site 164, H 179 (InGa)", "r²SCAN": 0.051, "LAK": 0.053, "HSE06": 0.053}, {"member": "cell 4, site 120, H 179 (Ga2)", "r²SCAN": 0.06, "LAK": 0.062, "HSE06": 0.063}, {"member": "cell 5, site 73, H 179 (Ga)", "note": "Its form leaves a lasting rearrangement of the film.", "r²SCAN": 0.082, "LAK": 0.085, "HSE06": 0.083}, {"member": "cell 6, site 92, H 179 (Ga2)", "r²SCAN": 0.092, "LAK": 0.095, "HSE06": 0.094}, {"member": "cell 7, site 105, H 179 (Ga)", "r²SCAN": 0.073, "LAK": 0.076, "HSE06": 0.074}, {"member": "cell 8, site 95, H 179 (Ga)", "r²SCAN": 0.075, "LAK": 0.078, "HSE06": 0.075}], "agreement": {"margin": 0.002, "all methods": {"on_each_member's_sign": {"agree": 8, "disagree": 0}, "on_each_pair's_order": {"agree": 26, "disagree": 0, "too_close_to_tell": 2}}, "LAK against r²SCAN": {"on_each_member's_sign": {"agree": 8, "disagree": 0}, "on_each_pair's_order": {"agree": 26, "disagree": 0, "too_close_to_tell": 2}, "mean_difference": 0.0025, "mean_absolute_difference_as_percent_of_the_mean_size": 3.7, "mean_absolute_difference_in_changes_between_members_as_percent_of_their_mean_size": 3.8}, "HSE06 against r²SCAN": {"on_each_member's_sign": {"agree": 8, "disagree": 0}, "on_each_pair's_order": {"agree": 26, "disagree": 0, "too_close_to_tell": 2}, "mean_difference": 0.0015, "mean_absolute_difference_as_percent_of_the_mean_size": 2.2, "mean_absolute_difference_in_changes_between_members_as_percent_of_their_mean_size": 5.2}}}, {"quantity": "the size of ²H's C_Q at a hydroxyl's H at charge +2, in MHz", "methods_and_checks": ["Plane-wave PAW DFT in VASP 6.6.1, with the potentials In_d, Ga_d_GW, Zn, O and H, at 450 eV, in a periodic amorphous cell of about 72 metal atoms, made self-consistent at the one k-point (¼, ¼, ¼). Each run begins with a rough one in PBEsol, which in a charged cell gives a BRMIX warning, as it starts from neutral atoms. Every run is a single point at a structure that r²SCAN relaxed in our DFT code, in a cell that a learned potential had quenched. A defect's structure is a minimum from a search about one site. It needn't be the lowest there, nor its charge the stable one. The cell has one defect for about 100 O, and a uniform background cancels any charge. Its O are matched to the perfect film's by the least movement, which also names any vacant site, and a distance from the defect is from the nearest of that site and its H. r²SCAN and LAK are meta-GGAs, and HSE06 is a screened hybrid. A quadrupole coupling, as NMR sees it, is C_Q = eQV_zz/h, where V_zz is the largest principal value in size of the electric field gradient at the nucleus, with the atoms at rest and no spin. η is that tensor's asymmetry, from 0 to 1, and near 1 the sign of C_Q means little. Q is 2.85783 for ²H, −25.58 for ¹⁷O, 772 for ¹¹⁵In, 107 for ⁷¹Ga and 122 for ⁶⁷Zn, in mb (Pyykkö, Mol. Phys. 116, 1328, 2018), the last good to 8%. The cores are frozen, so their polarisation is left out. The atoms described are any H, any hydroxyl's O, the nearest metal to any H on metal and, where electrons are trapped, the nearby metal or pair of metals whose spheres gain most s electrons in r²SCAN. Beside an H, those must also match the metals that hold the electrons in our DFT code. If that leaves no O or no metal, the most changed one is added, which is that within 4 Å whose 1s level the defect moves most, up or down. In, Ga and Zn count as bonded to O within 2.65, 2.35 and 2.5 Å, and to H within 2.45, 2.2 and 2.25, and H to O within 1.3. Against PySCF's r²SCAN with all electrons in 11 small molecules, the gradients at In, Ga and Zn were on average 10 to 12% too small with the usual potentials, and 2 to 4% with semicore ones, which free the next s and p shells. With either they were about 4% too small at O, and 3% too large at H. In four cells of amorphous InGaZnO₄, semicore potentials raised In's by 10%, Ga's by 9% and Zn's by 4%. No value here is corrected for that. In five defects' cells with the usual potentials, a cutoff of 600 eV or four k-points moved an element's in r²SCAN by under 1% on average. No larger cell was tried, and no second code has repeated a film. Against seven measured couplings of Zn, Ga and O in crystalline oxides and hydroxides, r²SCAN's median miss was 20%, which misses our bar of 15%, LAK's 20% and HSE06's 18%. r²SCAN's were 20 to 26% too small at three Ga, 43% at the one Zn, and up to 17% too large at three O. With semicore potentials, which we tried afterwards, its median miss was 18%. We found none at In or H, or in a film."], "members": [{"member": "cell 1, site 165, H 180 (In2)", "note": "Its form relaxes to another structure in HSE06.", "r²SCAN": 0.251, "LAK": 0.25, "HSE06": 0.252}, {"member": "cell 2, site 166, H 180 (Ga2)", "r²SCAN": 0.273, "LAK": 0.274, "HSE06": 0.275}, {"member": "cell 3, site 164, H 180 (In2Ga)", "r²SCAN": 0.189, "LAK": 0.187, "HSE06": 0.19}, {"member": "cell 4, site 120, H 180 (Ga2)", "r²SCAN": 0.235, "LAK": 0.235, "HSE06": 0.236}, {"member": "cell 5, site 73, H 180 (InGa2)", "note": "Its form leaves a lasting rearrangement of the film.", "r²SCAN": 0.206, "LAK": 0.204, "HSE06": 0.207}, {"member": "cell 6, site 92, H 180 (In2)", "r²SCAN": 0.25, "LAK": 0.25, "HSE06": 0.252}, {"member": "cell 7, site 105, H 180 (InGa2)", "r²SCAN": 0.283, "LAK": 0.283, "HSE06": 0.285}, {"member": "cell 8, site 95, H 180 (InGa2)", "r²SCAN": 0.276, "LAK": 0.275, "HSE06": 0.278}], "agreement": {"margin": 0.002, "all methods": {"on_each_member's_sign": {"agree": 8, "disagree": 0}, "on_each_pair's_order": {"agree": 26, "disagree": 0, "too_close_to_tell": 2}}, "LAK against r²SCAN": {"on_each_member's_sign": {"agree": 8, "disagree": 0}, "on_each_pair's_order": {"agree": 26, "disagree": 0, "too_close_to_tell": 2}, "mean_difference": -0.000625, "mean_absolute_difference_as_percent_of_the_mean_size": 0.4, "mean_absolute_difference_in_changes_between_members_as_percent_of_their_mean_size": 3.1}, "HSE06 against r²SCAN": {"on_each_member's_sign": {"agree": 8, "disagree": 0}, "on_each_pair's_order": {"agree": 27, "disagree": 0, "too_close_to_tell": 1}, "mean_difference": 0.0015, "mean_absolute_difference_as_percent_of_the_mean_size": 0.6, "mean_absolute_difference_in_changes_between_members_as_percent_of_their_mean_size": 1.4}}}, {"quantity": "the size of ¹⁷O's C_Q at the most changed O within 4 Å at charge 0, in MHz", "methods_and_checks": ["Plane-wave PAW DFT in VASP 6.6.1, with the potentials In_d, Ga_d_GW, Zn, O and H, at 450 eV, in a periodic amorphous cell of about 72 metal atoms, made self-consistent at the one k-point (¼, ¼, ¼). Each run begins with a rough one in PBEsol, which in a charged cell gives a BRMIX warning, as it starts from neutral atoms. Every run is a single point at a structure that r²SCAN relaxed in our DFT code, in a cell that a learned potential had quenched. A defect's structure is a minimum from a search about one site. It needn't be the lowest there, nor its charge the stable one. The cell has one defect for about 100 O, and a uniform background cancels any charge. Its O are matched to the perfect film's by the least movement, which also names any vacant site, and a distance from the defect is from the nearest of that site and its H. r²SCAN and LAK are meta-GGAs, and HSE06 is a screened hybrid. A quadrupole coupling, as NMR sees it, is C_Q = eQV_zz/h, where V_zz is the largest principal value in size of the electric field gradient at the nucleus, with the atoms at rest and no spin. η is that tensor's asymmetry, from 0 to 1, and near 1 the sign of C_Q means little. Q is 2.85783 for ²H, −25.58 for ¹⁷O, 772 for ¹¹⁵In, 107 for ⁷¹Ga and 122 for ⁶⁷Zn, in mb (Pyykkö, Mol. Phys. 116, 1328, 2018), the last good to 8%. The cores are frozen, so their polarisation is left out. The atoms described are any H, any hydroxyl's O, the nearest metal to any H on metal and, where electrons are trapped, the nearby metal or pair of metals whose spheres gain most s electrons in r²SCAN. Beside an H, those must also match the metals that hold the electrons in our DFT code. If that leaves no O or no metal, the most changed one is added, which is that within 4 Å whose 1s level the defect moves most, up or down. In, Ga and Zn count as bonded to O within 2.65, 2.35 and 2.5 Å, and to H within 2.45, 2.2 and 2.25, and H to O within 1.3. Against PySCF's r²SCAN with all electrons in 11 small molecules, the gradients at In, Ga and Zn were on average 10 to 12% too small with the usual potentials, and 2 to 4% with semicore ones, which free the next s and p shells. With either they were about 4% too small at O, and 3% too large at H. In four cells of amorphous InGaZnO₄, semicore potentials raised In's by 10%, Ga's by 9% and Zn's by 4%. No value here is corrected for that. In five defects' cells with the usual potentials, a cutoff of 600 eV or four k-points moved an element's in r²SCAN by under 1% on average. No larger cell was tried, and no second code has repeated a film. Against seven measured couplings of Zn, Ga and O in crystalline oxides and hydroxides, r²SCAN's median miss was 20%, which misses our bar of 15%, LAK's 20% and HSE06's 18%. r²SCAN's were 20 to 26% too small at three Ga, 43% at the one Zn, and up to 17% too large at three O. With semicore potentials, which we tried afterwards, its median miss was 18%. We found none at In or H, or in a film."], "members": [{"member": "cell 1, site 165, O 129 (InGa2)", "note": "Its form leaves a lasting rearrangement of the film.", "r²SCAN": 3.17, "LAK": 2.94, "HSE06": 3.33}, {"member": "cell 2, site 166, O 82 (In2Ga)", "r²SCAN": 5.39, "LAK": 5.09, "HSE06": 5.55}, {"member": "cell 3, site 164, O 171 (Ga3)", "r²SCAN": 5.91, "LAK": 5.61, "HSE06": 6.09}, {"member": "cell 4, site 120, O 92 (Ga3)", "note": "Its form leaves a lasting rearrangement of the film.", "r²SCAN": 4.72, "LAK": 4.55, "HSE06": 4.84}, {"member": "cell 5, site 73, O 103 (Ga3)", "r²SCAN": 5.05, "LAK": 4.82, "HSE06": 5.19}, {"member": "cell 6, site 92, O 175 (In2Ga2)", "note": "Its form leaves a lasting rearrangement of the film.", "r²SCAN": 3.12, "LAK": 2.97, "HSE06": 3.26}, {"member": "cell 7, site 105, O 160 (InGa3)", "r²SCAN": 2.37, "LAK": 2.21, "HSE06": 2.51}, {"member": "cell 8, site 95, O 132 (InGa2)", "r²SCAN": 4.43, "LAK": 4.15, "HSE06": 4.65}], "agreement": {"margin": 0.02, "all methods": {"on_each_member's_sign": {"agree": 8, "disagree": 0}, "on_each_pair's_order": {"agree": 27, "disagree": 1}}, "LAK against r²SCAN": {"on_each_member's_sign": {"agree": 8, "disagree": 0}, "on_each_pair's_order": {"agree": 27, "disagree": 1}, "mean_difference": -0.227, "mean_absolute_difference_as_percent_of_the_mean_size": 5.3, "mean_absolute_difference_in_changes_between_members_as_percent_of_their_mean_size": 4.9}, "HSE06 against r²SCAN": {"on_each_member's_sign": {"agree": 8, "disagree": 0}, "on_each_pair's_order": {"agree": 28, "disagree": 0}, "mean_difference": 0.158, "mean_absolute_difference_as_percent_of_the_mean_size": 3.7, "mean_absolute_difference_in_changes_between_members_as_percent_of_their_mean_size": 2.3}}}, {"quantity": "the size of ¹⁷O's C_Q at a hydroxyl's O at charge +2, in MHz", "methods_and_checks": ["Plane-wave PAW DFT in VASP 6.6.1, with the potentials In_d, Ga_d_GW, Zn, O and H, at 450 eV, in a periodic amorphous cell of about 72 metal atoms, made self-consistent at the one k-point (¼, ¼, ¼). Each run begins with a rough one in PBEsol, which in a charged cell gives a BRMIX warning, as it starts from neutral atoms. Every run is a single point at a structure that r²SCAN relaxed in our DFT code, in a cell that a learned potential had quenched. A defect's structure is a minimum from a search about one site. It needn't be the lowest there, nor its charge the stable one. The cell has one defect for about 100 O, and a uniform background cancels any charge. Its O are matched to the perfect film's by the least movement, which also names any vacant site, and a distance from the defect is from the nearest of that site and its H. r²SCAN and LAK are meta-GGAs, and HSE06 is a screened hybrid. A quadrupole coupling, as NMR sees it, is C_Q = eQV_zz/h, where V_zz is the largest principal value in size of the electric field gradient at the nucleus, with the atoms at rest and no spin. η is that tensor's asymmetry, from 0 to 1, and near 1 the sign of C_Q means little. Q is 2.85783 for ²H, −25.58 for ¹⁷O, 772 for ¹¹⁵In, 107 for ⁷¹Ga and 122 for ⁶⁷Zn, in mb (Pyykkö, Mol. Phys. 116, 1328, 2018), the last good to 8%. The cores are frozen, so their polarisation is left out. The atoms described are any H, any hydroxyl's O, the nearest metal to any H on metal and, where electrons are trapped, the nearby metal or pair of metals whose spheres gain most s electrons in r²SCAN. Beside an H, those must also match the metals that hold the electrons in our DFT code. If that leaves no O or no metal, the most changed one is added, which is that within 4 Å whose 1s level the defect moves most, up or down. In, Ga and Zn count as bonded to O within 2.65, 2.35 and 2.5 Å, and to H within 2.45, 2.2 and 2.25, and H to O within 1.3. Against PySCF's r²SCAN with all electrons in 11 small molecules, the gradients at In, Ga and Zn were on average 10 to 12% too small with the usual potentials, and 2 to 4% with semicore ones, which free the next s and p shells. With either they were about 4% too small at O, and 3% too large at H. In four cells of amorphous InGaZnO₄, semicore potentials raised In's by 10%, Ga's by 9% and Zn's by 4%. No value here is corrected for that. In five defects' cells with the usual potentials, a cutoff of 600 eV or four k-points moved an element's in r²SCAN by under 1% on average. No larger cell was tried, and no second code has repeated a film. Against seven measured couplings of Zn, Ga and O in crystalline oxides and hydroxides, r²SCAN's median miss was 20%, which misses our bar of 15%, LAK's 20% and HSE06's 18%. r²SCAN's were 20 to 26% too small at three Ga, 43% at the one Zn, and up to 17% too large at three O. With semicore potentials, which we tried afterwards, its median miss was 18%. We found none at In or H, or in a film."], "members": [{"member": "cell 1, site 165, O 142 (In2)", "note": "Its form relaxes to another structure in HSE06.", "r²SCAN": 6.2, "LAK": 5.93, "HSE06": 6.43}, {"member": "cell 2, site 166, O 123 (Ga2)", "r²SCAN": 7.56, "LAK": 7.37, "HSE06": 7.71}, {"member": "cell 3, site 164, O 162 (In2Ga)", "r²SCAN": 4.71, "LAK": 4.6, "HSE06": 4.87}, {"member": "cell 4, site 120, O 103 (Ga2)", "r²SCAN": 7.32, "LAK": 7.04, "HSE06": 7.5}, {"member": "cell 5, site 73, O 137 (InGa2)", "note": "Its form leaves a lasting rearrangement of the film.", "r²SCAN": 5.4, "LAK": 5.32, "HSE06": 5.53}, {"member": "cell 6, site 92, O 94 (In2)", "r²SCAN": 5.18, "LAK": 5.54, "HSE06": 5.16}, {"member": "cell 7, site 105, O 147 (InGa2)", "r²SCAN": 6.31, "LAK": 6.64, "HSE06": 6.31}, {"member": "cell 8, site 95, O 144 (InGa2)", "r²SCAN": 6.37, "LAK": 6.73, "HSE06": 6.3}], "agreement": {"margin": 0.02, "all methods": {"on_each_member's_sign": {"agree": 8, "disagree": 0}, "on_each_pair's_order": {"agree": 24, "disagree": 3, "too_close_to_tell": 1}}, "LAK against r²SCAN": {"on_each_member's_sign": {"agree": 8, "disagree": 0}, "on_each_pair's_order": {"agree": 27, "disagree": 1}, "mean_difference": 0.015, "mean_absolute_difference_as_percent_of_the_mean_size": 4.0, "mean_absolute_difference_in_changes_between_members_as_percent_of_their_mean_size": 27.4}, "HSE06 against r²SCAN": {"on_each_member's_sign": {"agree": 8, "disagree": 0}, "on_each_pair's_order": {"agree": 25, "disagree": 2, "too_close_to_tell": 1}, "mean_difference": 0.095, "mean_absolute_difference_as_percent_of_the_mean_size": 1.9, "mean_absolute_difference_in_changes_between_members_as_percent_of_their_mean_size": 10.7}}}]}